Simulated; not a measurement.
{"formula": "La3Mg3Ni2", "space_group": "C2/m", "property": "Bader charges", "method": {"name": "r²SCAN, with Bader's analysis of the density", "program": "our DFT code", "known_error": "In our tests on over 100 crystals, our DFT code's and VASP's mean charges of an element differed by 0.01 e in the median, and by about 0.3 e at most, in perchlorates, where our DFT code's match a calculation with all the electrons."}, "notes": ["Sites are numbered by element in the order of the structure's list, and are given only where an element's atoms differ by 0.05 e or more.", "A Bader charge is not an oxidation state: in a salt it's usually smaller, and in an alloy it also counts how the atoms share the space.", "Our own script averages the atoms' charges, and gives any maximum of the density on a bond between two like atoms of a non-metal or metalloid to those atoms.", "Electrons between the atoms, as in an electride, count as an atom's unless the density has a maximum there."], "structure": {"cell": {"a": 17.125, "b": 4.629, "c": 5.166, "beta": 99.55}, "sites": [["La", "2a", 0, 0, 0], ["La", "4i", 0.1703, 0, 0.5868], ["Mg", "2d", 0, 0.5, 0.5], ["Mg", "4i", 0.3571, 0, 0.9429], ["Ni", "4i", 0.2182, 0, 0.1075]], "relaxed_in": "r²SCAN", "starting_structure": "a calculated one from the Alexandria database"}, "values": {"mean_charges_e": {"La": 0.92, "Mg": 0.3, "Ni": -1.84}, "charges_of_unlike_sites_e": {"La1": 0.72, "La2": 1.02, "Mg1": -0.67, "Mg2": 0.79}, "mean_basin_volumes_Å3": {"La": 28.6, "Mg": 20.6, "Ni": 27.2}}, "ground_state": {"method": "r²SCAN", "program": "our DFT code", "energy_above_hull_meV_per_atom": 22, "magnetic_order": "none"}, "run_times": {"this_property": ["Our DFT code, r²SCAN single point with Bader charges (8 atoms, 450 k-points): 17 s on 16 vCPUs (AMD EPYC)."]}}